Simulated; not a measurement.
{"material": "amorphous P₀.₇Hf₀.₃O₂.₃₅ on 4H-SiC", "family": "amorphous insulators on GaN and silicon carbide", "design": {"channel": "4H-SiC", "host": "P", "guest": "Hf", "share": 0.3, "nitrogen": 0}, "what": "one cell of amorphous P₀.₇Hf₀.₃O₂.₃₅", "formula": "Hf10O75P22", "method": "Quenched from the melt with the learned potential PET-MAD, which also gave the vibrations, and relaxed with its cell in r²SCAN (our DFT code). The gap with vibrations is from one snapshot, so its difference from the gap at rest is noisy. A gap is at Γ. It passes over one filled level for every 20 anions, and up to as many empty ones that are spread over fewer than ten atoms. The optical permittivity is from r²SCAN in VASP.", "check_against_measurements": {"summary": "Barriers for holes were compared with 18 photoemission values from three groups, mostly of simple oxides on GaN. A change of insulator within one group's values was 0.63 eV off, against 1.03 eV for predicting no change, but among the metal oxides alone it was hardly better than predicting no change. Barriers for electrons failed the same check (1.6 eV off, no better than no change), and oxynitrides, the interface's own dipole and the other properties are unchecked.", "properties": {"barrier for holes": {"bar": "missed, with an error in a change of 0.63 eV, where 0.5 was allowed and predicting no change gives 1.03", "least_change_taken_as_resolved": "0.65 eV"}}, "failed": {"barrier for electrons": "an error in a change of 1.63 eV, against a bar of 0.50 and 1.60 for predicting no change"}}, "known_limit": "Against 12 measured cases on GaN and SiC, ten of this method's conduction edges were within about 0.8 eV, as often high as low. MgO's was about 3 eV too low, and that of an oxide of Al and Ti 1.5 eV too high. So a change in the barrier for electrons between insulators was no better than predicting none.", "caveats": ["By our own rule, a cell is partly crystallised if its cations' strongest Bragg peak is over half a perfect crystal's. Glassy ones have 0.15 to 0.4 of it, and some lie between.", "The hybrid's gaps of these glasses can miss those of real films by about 2 eV either way. Silica's is 9.9 eV against a measured 8.9 (Afanas'ev and Stesmans, 2000), and MgO's barriers on GaN are 2.3 eV for holes and 0.1 for electrons, against a measured 1.2 and 2.8 (Supardan and colleagues, 2019)."], "quench_ps": 14.7, "partly_crystallised": false, "density_g_cm3": 3.677, "optical_permittivity_zz": 2.424, "gap_ev": {"r2scan": 5.15, "hse06": 6.396, "dielectric_dependent_pbe0": 8.84, "dielectric_dependent_pbe0_with_vibrations": 8.562}, "cations": {"Hf": {"anions_around": 6.3, "median_bond_angstrom": 2.084}, "P": {"anions_around": 4.0, "median_bond_angstrom": 1.527}}, "largest_force_left_ev_angstrom": 0.04, "structure_from_learned_potential": {"lattice_angstrom": [[11.941, 0.0, 0.0], [0.0, 11.941, 0.0], [0.0, 0.0, 11.941]], "sites_fractional": [["O", 0.2545, 0.3943, 0.188], ["O", 0.664, 0.215, 0.445], ["O", 0.6918, 0.5401, 0.2038], ["O", 0.4675, 0.1184, 0.511], ["O", 0.4631, 0.4575, 0.7881], ["O", 0.7917, 0.6822, 0.6967], ["P", 0.3564, 0.6125, 0.6123], ["P", 0.7584, 0.7095, 0.5743], ["P", 0.9663, 0.9783, 0.4131], ["P", 0.0249, 0.2528, 0.0869], ["Hf", 0.0211, 0.2206, 0.5274], ["Hf", 0.1773, 0.0654, 0.3001], ["P", 0.577, 0.5747, 0.2339], ["O", 0.963, 0.6766, 0.2598], ["O", 0.8805, 0.4932, 0.3204], ["O", 0.9111, 0.3418, 0.6115], ["P", 0.4523, 0.4036, 0.6724], ["O", 0.1911, 0.9009, 0.2987], ["O", 0.7978, 0.8387, 0.5601], ["P", 0.9572, 0.5518, 0.2353], ["O", 0.9952, 0.8541, 0.415], ["O", 0.45, 0.8021, 0.2824], ["O", 0.2173, 0.5783, 0.0133], ["Hf", 0.1488, 0.3546, 0.3134], ["O", 0.2245, 0.6771, 0.3869], ["O", 0.874, 0.5486, 0.8428], ["O", 0.9871, 0.7166, 0.7796], ["O", 0.9458, 0.5481, 0.6499], ["O", 0.2541, 0.7898, 0.9886], ["O", 0.445, 0.911, 0.496], ["O", 0.831, 0.9844, 0.4138], ["P", 0.8666, 0.2623, 0.7035], ["O", 0.3811, 0.9912, 0.8479], ["P", 0.3859, 0.0738, 0.7522], ["O", 0.5003, 0.1224, 0.7324], ["O", 0.7655, 0.3931, 0.4646], ["O", 0.1392, 0.7214, 0.1474], ["O", 0.5559, 0.6195, 0.35], ["P", 0.3851, 0.0219, 0.5132], ["O", 0.6333, 0.7146, 0.5554], ["O", 0.0419, 0.1453, 0.0123], ["O", 0.9471, 0.1661, 0.693], ["O", 0.3057, 0.1638, 0.2426], ["P", 0.7955, 0.4398, 0.8466], ["O", 0.6865, 0.0158, 0.5667], ["O", 0.9057, 0.5236, 0.1213], ["O", 0.5435, 0.3337, 0.6268], ["O", 0.0726, 0.4945, 0.2443], ["Hf", 0.3108, 0.9524, 0.0004], ["O", 0.4052, 0.7008, 0.5405], ["O", 0.0303, 0.3733, 0.444], ["Hf", 0.5223, 0.7716, 0.4365], ["O", 0.4224, 0.4127, 0.0241], ["O", 0.778, 0.4238, 0.9697], ["P", 0.4718, 0.5998, 0.8165], ["O", 0.8172, 0.6372, 0.4911], ["O", 0.745, 0.2241, 0.6851], ["O", 0.3405, 0.0153, 0.6432], ["O", 0.6553, 0.8783, 0.4081], ["O", 0.2913, 0.2343, 0.0378], ["O", 0.3422, 0.3333, 0.6659], ["P", 0.2417, 0.2829, 0.7407], ["O", 0.9021, 0.277, 0.1024], ["O", 0.0092, 0.0432, 0.5134], ["O", 0.9934, 0.942, 0.0536], ["O", 0.5647, 0.6451, 0.7525], ["O", 0.7038, 0.4448, 0.7661], ["P", 0.9129, 0.6281, 0.7425], ["P", 0.738, 0.9319, 0.488], ["P", 0.0849, 0.0176, 0.0268], ["P", 0.2311, 0.692, 0.0668], ["O", 0.3539, 0.6291, 0.739], ["O", 0.8754, 0.3306, 0.8161], ["Hf", 0.2435, 0.4059, 0.028], ["O", 0.3402, 0.681, 0.1486], ["O", 0.8725, 0.2123, 0.4321], ["Hf", 0.611, 0.1723, 0.5952], ["O", 0.0821, 0.2303, 0.2006], ["Hf", 0.9096, 0.4825, 0.4953], ["O", 0.0831, 0.3484, 0.0259], ["O", 0.0042, 0.0339, 0.3054], ["O", 0.4923, 0.4727, 0.2134], ["Hf", 0.1022, 0.7672, 0.3086], ["O", 0.2319, 0.5926, 0.5817], ["O", 0.5443, 0.6734, 0.148], ["P", 0.1822, 0.5769, 0.4551], ["O", 0.0576, 0.5904, 0.4643], ["O", 0.4076, 0.072, 0.0834], ["O", 0.7539, 0.2992, 0.276], ["O", 0.4434, 0.8514, 0.0779], ["O", 0.4262, 0.5019, 0.5867], ["O", 0.144, 0.2038, 0.4053], ["O", 0.2843, 0.0372, 0.4422], ["P", 0.7676, 0.2813, 0.4016], ["O", 0.1517, 0.2606, 0.6575], ["O", 0.4619, 0.2631, 0.1656], ["O", 0.2971, 0.1672, 0.782], ["P", 0.4438, 0.7598, 0.1628], ["P", 0.3607, 0.1817, 0.1295], ["Hf", 0.7865, 0.4019, 0.1383], ["O", 0.1847, 0.0222, 0.1174], ["O", 0.6215, 0.3625, 0.0888], ["O", 0.2341, 0.4674, 0.4185], ["O", 0.4403, 0.6173, 0.9325], ["O", 0.1632, 0.9975, 0.9248], ["O", 0.2267, 0.3545, 0.8412], ["P", 0.5013, 0.3787, 0.1149]]}, "structure_after_r2scan": {"lattice_angstrom": [[12.152, 0.292, -0.476], [0.292, 11.852, -0.169], [-0.476, -0.169, 11.523]], "sites_fractional": [["O", 0.2358, 0.3982, 0.1932], ["O", 0.6657, 0.225, 0.4362], ["O", 0.6816, 0.5228, 0.2026], ["O", 0.4706, 0.1275, 0.4979], ["O", 0.4735, 0.4651, 0.7968], ["O", 0.8123, 0.7043, 0.7331], ["P", 0.3731, 0.6244, 0.6067], ["P", 0.7646, 0.7198, 0.6061], ["P", 0.9709, 0.9703, 0.4098], ["P", 0.0131, 0.2557, 0.065], ["Hf", 0.0257, 0.2143, 0.5311], ["Hf", 0.1676, 0.0592, 0.2859], ["P", 0.574, 0.5654, 0.2409], ["O", 0.957, 0.6763, 0.2343], ["O", 0.8762, 0.5284, 0.3442], ["O", 0.923, 0.3406, 0.623], ["P", 0.4538, 0.4086, 0.6769], ["O", 0.1825, 0.8938, 0.2868], ["O", 0.8122, 0.8399, 0.5732], ["P", 0.9386, 0.5507, 0.24], ["O", 0.0025, 0.8447, 0.4084], ["O", 0.4484, 0.8025, 0.2869], ["O", 0.215, 0.5803, 0.9933], ["Hf", 0.1388, 0.3469, 0.3165], ["O", 0.202, 0.6596, 0.3808], ["O", 0.8675, 0.544, 0.8704], ["O", 0.0016, 0.6962, 0.849], ["O", 0.9541, 0.5517, 0.6826], ["O", 0.2457, 0.7938, 0.9704], ["O", 0.4652, 0.9186, 0.5045], ["O", 0.8373, 0.974, 0.4125], ["P", 0.8772, 0.2599, 0.7087], ["O", 0.395, 0.9947, 0.8435], ["P", 0.4095, 0.0788, 0.7501], ["O", 0.525, 0.1077, 0.7311], ["O", 0.774, 0.3955, 0.4631], ["O", 0.1262, 0.7254, 0.1188], ["O", 0.5689, 0.6156, 0.3619], ["P", 0.3959, 0.0293, 0.5036], ["O", 0.6398, 0.7393, 0.5924], ["O", 0.0417, 0.1535, 0.981], ["O", 0.961, 0.163, 0.7054], ["O", 0.2879, 0.1707, 0.2445], ["P", 0.7891, 0.443, 0.8349], ["O", 0.695, 0.0176, 0.5564], ["O", 0.8757, 0.5043, 0.1295], ["O", 0.5381, 0.3251, 0.6388], ["O", 0.0505, 0.4833, 0.2507], ["Hf", 0.3115, 0.9528, 0.985], ["O", 0.4097, 0.7027, 0.5218], ["O", 0.0237, 0.3665, 0.4472], ["Hf", 0.5357, 0.7743, 0.4443], ["O", 0.3994, 0.4117, 0.0288], ["O", 0.733, 0.4219, 0.9443], ["P", 0.4878, 0.6058, 0.839], ["O", 0.805, 0.6325, 0.5229], ["O", 0.7589, 0.2233, 0.6762], ["O", 0.3481, 0.037, 0.6323], ["O", 0.6691, 0.863, 0.4034], ["O", 0.2759, 0.235, 0.0334], ["O", 0.3372, 0.3571, 0.6646], ["P", 0.2562, 0.2885, 0.7389], ["O", 0.8889, 0.2715, 0.0692], ["O", 0.0184, 0.0348, 0.5156], ["O", 0.9953, 0.9493, 0.9987], ["O", 0.5956, 0.6391, 0.8114], ["O", 0.7267, 0.4579, 0.7221], ["P", 0.9227, 0.6256, 0.7847], ["P", 0.75, 0.9257, 0.4857], ["P", 0.0856, 0.0231, 0.9899], ["P", 0.2221, 0.6974, 0.0471], ["O", 0.3922, 0.6578, 0.7347], ["O", 0.8743, 0.3306, 0.8268], ["Hf", 0.2239, 0.409, 0.0278], ["O", 0.3268, 0.69, 0.1471], ["O", 0.8717, 0.2035, 0.4376], ["Hf", 0.6196, 0.1737, 0.5867], ["O", 0.0674, 0.2277, 0.1872], ["Hf", 0.9129, 0.4863, 0.5145], ["O", 0.0639, 0.3569, 0.0158], ["O", 0.9971, 0.0256, 0.2989], ["O", 0.49, 0.4654, 0.2248], ["Hf", 0.0964, 0.7624, 0.2868], ["O", 0.2479, 0.6062, 0.5879], ["O", 0.5309, 0.6619, 0.1528], ["P", 0.1756, 0.571, 0.4673], ["O", 0.0585, 0.5838, 0.4957], ["O", 0.3947, 0.0694, 0.0911], ["O", 0.7631, 0.2955, 0.2676], ["O", 0.4369, 0.8454, 0.0742], ["O", 0.438, 0.5067, 0.5858], ["O", 0.1352, 0.1919, 0.4026], ["O", 0.2967, 0.0294, 0.4204], ["P", 0.771, 0.2814, 0.3999], ["O", 0.17, 0.2469, 0.6517], ["O", 0.4458, 0.2614, 0.1769], ["O", 0.338, 0.1882, 0.7875], ["P", 0.4349, 0.7565, 0.163], ["P", 0.345, 0.1826, 0.1339], ["Hf", 0.7647, 0.3849, 0.1172], ["O", 0.1787, 0.0194, 0.0979], ["O", 0.5978, 0.3435, 0.0844], ["O", 0.2244, 0.4554, 0.4363], ["O", 0.4329, 0.6217, 0.9458], ["O", 0.1683, 0.0076, 0.8939], ["O", 0.2254, 0.3612, 0.8387], ["P", 0.4843, 0.3709, 0.12]]}, "run_times": ["r²SCAN and HSE06 on the channel's crystal in our DFT code (8 atoms): 8 s on 16 vCPUs (Intel Xeon).", "melt, quench and vibrations of the glass with PET-MAD, 6 runs (107 atoms): 994 to 3,502 s each on 4 vCPUs (AMD EPYC, Intel Xeon).", "r²SCAN relaxation of the glass in our DFT code, 6 runs (107 atoms): 301 to 985 s each on 16 vCPUs (AMD EPYC, Intel Xeon).", "levels of the glass in our DFT code, once with HSE06 and twice with dielectric-dependent PBE0, 6 runs (107 atoms): 343 to 1,251 s each on 16 vCPUs (AMD EPYC, Intel Xeon).", "melt and quench of the insulator on the channel with PET-MAD, 10 runs (277 atoms): 511 to 1,901 s each on 16 vCPUs (AMD EPYC, Intel Xeon).", "r²SCAN relaxation of the stack in our DFT code, 10 runs (373 atoms): 292 to 598 s each on 16 vCPUs (Intel Xeon)."]}